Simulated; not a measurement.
{"formula": "Sr2TmSbO6", "space_group": "P2_1/c", "property": "electronic permittivity and Born charges", "method": {"name": "HSE06 perturbation theory, with the ions held, on the structure from r²SCAN", "program": "our DFT code", "known_error": "In our tests of HSE06 on 19 crystals without moments, the electronic permittivity was typically 2% from the measured one, and at worst 35% too low, but no tested crystal had 4f in the core."}, "notes": ["The indices and the reflectance, at normal incidence, hold well below the gap and above the vibrations, and the polarisability is by Clausius and Mossotti's relation. A single permittivity is a mean over directions, and the single index and the reflectance follow from the mean electronic permittivity. The principal indices are listed lowest first, and the birefringence is their spread.", "Tensors have x along a and y in the plane of a and b, and a Born tensor is that of the atom at its site's listed position, with a row for each direction of the field. An element's sites are numbered in the structure's order.", "The structure's stability wasn't tested in HSE06.", "The values leave out spin–orbit coupling.", "The remaining notes are on the crystal's structure and ground state.", "Tm is calculated as trivalent, with its 4f electrons held in the core, so their moment and levels are left out. Its PAW file is pslibrary's, regenerated with an added f projector that was set by agreement with VASP.", "Tm's empty 4f level may really lie below the conduction band, and narrow the gap.", "The gap in r²SCAN is usually too narrow, unless a real 4f level lies inside it.", "The ground state's values with spin–orbit coupling are our DFT code's without it, plus the changes that VASP finds in r²SCAN, since our DFT code can't add it with our PAW files that hold 4f electrons in the core."], "caution": "Some of these results are doubtful; see the notes after them.", "structure": {"cell": {"a": 5.784, "b": 5.813, "c": 10.011, "beta": 125.12}, "sites": [["Sr", "4e", 0.2569, 0.0285, 0.7505], ["Tm", "2a", 0, 0, 0], ["Sb", "2d", 0.5, 0, 0.5], ["O", "4e", 0.1926, 0.016, 0.2626], ["O", "4e", 0.2664, 0.7059, 0.0363], ["O", "4e", 0.3343, 0.2286, 0.0377]], "relaxed_in": "r²SCAN", "starting_structure": "a calculated one from the Open Quantum Materials Database"}, "values": {"electronic_permittivity": 3.57, "refractive_index": 1.89, "principal_refractive_indices": [1.885, 1.887, 1.893], "birefringence": 0.008, "reflectance_below_the_gap": 0.095, "electronic_polarisability_Å3_per_formula_unit": 15.2, "electronic_permittivity_tensor": [[3.58, 0, 0], [0, 3.56, 0], [0, 0, 3.55]], "born_charges_e": [{"site": "Sr", "mean": 2.49, "tensor": [[2.54, -0.1, -0.02], [-0.1, 2.48, 0.01], [0.01, 0.02, 2.46]]}, {"site": "Tm", "mean": 4.07, "tensor": [[4.09, -0.18, 0.3], [0.12, 4.04, 0.05], [-0.2, 0.09, 4.07]]}, {"site": "Sb", "mean": 4.82, "tensor": [[4.81, -0.12, -0.2], [0.06, 4.83, -0.05], [0.12, -0.06, 4.83]]}, {"site": "O1", "mean": -2.31, "tensor": [[-1.92, -0.04, -0.06], [-0.07, -1.79, 0.02], [-0.02, 0, -3.23]]}, {"site": "O2", "mean": -2.31, "tensor": [[-2.56, 0.7, 0], [0.68, -2.55, 0.04], [0.02, 0.01, -1.84]]}, {"site": "O3", "mean": -2.31, "tensor": [[-2.51, -0.66, 0.03], [-0.72, -2.58, 0.05], [0.04, 0.08, -1.84]]}]}, "ground_state": {"method": "r²SCAN", "program": "our DFT code", "energy_above_hull_meV_per_atom": 0, "magnetic_order_without_4f_moments": "none"}, "notes_on_the_results": {"notes": ["The field's k-mesh was a little too coarse. So HSE06's response is corrected by two thirds of the change that r²SCAN shows from that mesh to a converged one, since HSE06's electronic permittivity changed by about that share in our tests. Uncorrected, the mean electronic permittivity is 3.52.", "The remaining notes are on the crystal's structure and ground state.", "Learned potentials relaxed some other structures of this formula and put them higher, and DFT didn't calculate them, so one may still be lower."]}, "run_times": {"this_property": ["Our DFT code, HSE06 single point (20 atoms, 8 k-points): 41 s on 16 vCPUs (AMD EPYC).", "Our DFT code, HSE06 DFPT permittivity and Born charges with their ground state (20 atoms, 8 k-points): 6.7 min on 16 vCPUs (AMD EPYC).", "Our DFT code, r²SCAN DFPT permittivity and Born charges with their ground state (20 atoms, 8 k-points): 94 s on 4 vCPUs (AMD EPYC).", "Our DFT code, r²SCAN DFPT permittivity and Born charges with their ground state (20 atoms, 36 k-points, 144-point k-mesh for the field's response in a reduced basis): 2.7 min on 16 vCPUs (AMD EPYC).", "Together these used 2.8 vCPU-hours."]}}